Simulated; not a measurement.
{"formula": "CrFe3Al2", "space_group": "Cmmm", "property": "altermagnetism and spin splitting", "method": {"name": "r²SCAN", "program": "dft", "known_error": "Its classing of a given order agreed with a second analysis for all 137 antiferromagnets in our tests, so it is as sure as the calculated order and structure."}, "notes": ["The remaining notes are on the crystal's structure and ground state.", "r²SCAN puts the magnetic metals Cr, Fe and Co too low in energy beside many of their compounds, so one that has been made can seem unstable, most of all where that element is among its competing phases.", "r²SCAN can give a metal moments that are too large, or that the real one lacks, and can choose the wrong order."], "caution": "The crystal's structure or ground state is in some doubt; see the notes after the results.", "values": {"is_altermagnet": false, "largest_spin_moment_within_a_sphere_μB": 2.33}, "structure": {"cell": {"a": 4.127, "b": 12.406, "c": 5.673}, "sites": [["Cr", "4i", 0, 0.1611, 0], ["Fe", "4k", 0, 0, 0.2435], ["Fe", "8n", 0, 0.3288, 0.2361], ["Al", "2b", 0.5, 0, 0], ["Al", "2c", 0.5, 0, 0.5], ["Al", "4j", 0, 0.1653, 0.5]], "relaxed_in": "r²SCAN", "starting_structure": "a calculated one from the Alexandria database"}, "ground_state": {"method": "r²SCAN", "program": "dft", "energy_above_hull_meV_per_atom": 165, "magnetic_order": "antiferromagnetic"}, "notes_on_the_results": {"notes": ["In the calculated order, spins are opposed in all of the Cr–Fe1 pairs at 2.43 Å and in 1/3 of the Cr–Fe2 pairs at 2.47 Å. An element's sites are numbered as they come in the structure. The real crystal's pattern can be another.", "It isn't an altermagnet, since a translation takes one spin's atoms to the other's, which makes the two spins' bands the same at every k-point. None of the orders that were searched is one.", "The remaining notes are on the crystal's structure and ground state.", "In its magnetic order, a distortion strains the crystal by up to 1.5% and shifts atoms by up to 0.02 Å, which is averaged out in the structure that is given."]}}